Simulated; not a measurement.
{"material": "amorphous Ba₃₁Si₃₀Al₂₆Mg₁₃ oxide", "family": "silicate glasses and oxynitrides", "design": {"base": "Al", "second": "Si", "second_percent": 30, "third": "Ba", "third_percent": 31, "fourth": "Mg", "fourth_percent": 13, "nitrogen": 0}, "nominal_atomic_percent": {"Al": 10.7, "Ba": 12.76, "Mg": 5.35, "O": 58.85, "Si": 12.35}, "method": "One cell of this glass, which learned potentials quenched from the melt and DFT then relaxed. One cell's values scatter about the glass's. Springs kept the hot anions from pairing. So fast a quench leaves more disorder than a real glass has, and the composition may really crystallise or unmix. VASP then calculated the cells in r²SCAN+rVV10 at one k-point, without spin. A cell counts as relaxed if no force is over 0.15 eV/Å. A learned potential proposes how the ions follow a strain or a field, and directions in which it slides are pinned. That can leave one cell's modulus a fifth too high. The moduli are Voigt's averages, an upper bound. Neighbours are counted within 1.32 times the cation's usual distance to its three nearest anions, and their means are over the cations. The mean bond length averages each kind of bond's median. The formation energy is from the elements' crystals and molecules, whose runs had their own cutoff and k-meshes, with no correction. The electrons' responses are plain r²SCAN's. The spectrum is of independent electrons on a finer mesh, with the empty bands raised by HSE06's shift. Tauc's line is fitted where α is 30,000 to 200,000 per cm, and no gap is given where it ends well below the cells' lowest transitions. The index is at 633 nm, from ε∞ in a finite field, with that spectrum's dispersion.", "check_against_measurements": {"summary": "Against measurements on dense films and bulk glasses of oxides and oxynitrides, this method's mean error, and its root-mean-square error in a change, were: density 1% low and 5% (45 cases); Young's modulus 18% low and 21% (29 cases); index 1% high and 3% (34 cases); dielectric constant κ 3% low and 37% (76 cases); Tauc gap 13% low and 23% (31 cases, and 1 with no value). Over amorphous materials of all sorts, they were 1% high and 2% for 50 bond lengths, and 1% high and 13% for 53 coordination numbers. No formation energy or thermal conductivity was compared.", "properties": {"density": {"bar": "met", "least_change_taken_as_resolved": "12%"}, "Young's modulus": {"bar": "missed, with an error in a change of 21% (23% among films), against a bar of 11% and 64% for predicting no change", "least_change_taken_as_resolved": "26%"}, "refractive index": {"bar": "missed, with an error in a change of 4.1% among films, against a bar of 3.5% and 19% for predicting no change", "least_change_taken_as_resolved": "7%"}, "dielectric constant κ": {"bar": "missed, with an error in a change of 37% (45% among films), against a bar of 15% and 90% for predicting no change", "least_change_taken_as_resolved": "45%"}, "Tauc gap": {"bar": "missed, with an error in a change of 23%, against a bar of 9% and 39% for predicting no change", "least_change_taken_as_resolved": "26%"}, "mean bond length": {"bar": "missed, with an error in a change of 2.7% among films, against a bar of 2% and 22% for predicting no change", "least_change_taken_as_resolved": "4%"}, "mean coordination number": {"bar": "missed, with an error in a change of 13% (15% among films), against a bar of 10% and 69% for predicting no change", "least_change_taken_as_resolved": "17%"}}}, "atoms_in_the_cell": {"Al": 10, "Ba": 13, "Mg": 5, "O": 57, "Si": 12}, "density_g_per_cm3": 3.893, "youngs_modulus_gpa": 71.105, "mean_coordination": 5.175, "mean_bond_length_angstrom": 2.251, "formation_energy_ev_per_atom": -3.188, "static_dielectric_constant": 10.352, "refractive_index": 1.674, "tauc_gap_ev": 5.771, "bulk_modulus_gpa": 64.27, "shear_modulus_gpa": 27.024, "electronic_dielectric_constant": 2.751, "hse06_gap_between_levels_at_gamma_ev": 5.19, "failures": [], "structure_from_the_learned_potential": {"cubic_cell_side_angstrom": 11.406, "positions_angstrom": {"Al": [[7.324, 0.668, 10.243], [5.105, 9.918, 10.934], [10.722, 11.087, 2.44], [9.255, 5.411, 4.447], [10.503, 3.742, 9.692], [0.711, 8.472, 1.466], [7.743, 2.863, 8.454], [3.16, 5.666, 7.113], [5.883, 7.208, 0.274], [4.588, 7.568, 8.856]], "Ba": [[7.53, 5.981, 9.153], [2.497, 6.035, 3.402], [8.231, 8.435, 6.773], [9.173, 9.272, 10.825], [0.349, 3.016, 3.337], [6.069, 5.327, 5.118], [2.875, 5.057, 10.537], [2.58, 11.144, 3.155], [0.801, 0.811, 10.662], [6.441, 11.291, 2.297], [0.675, 10.974, 6.704], [4.57, 9.066, 5.697], [0.352, 7.326, 8.382]], "Mg": [[4.69, 2.321, 4.096], [9.385, 3.664, 6.529], [4.575, 1.571, 10.174], [9.369, 0.081, 4.69], [3.721, 1.135, 6.697]], "O": [[9.5, 8.13, 4.394], [0.486, 8.137, 3.184], [4.257, 4.653, 8.086], [3.02, 6.979, 8.311], [11.218, 7.495, 0.314], [9.267, 7.814, 8.9], [9.133, 3.97, 8.611], [0.232, 8.137, 5.887], [8.416, 0.605, 0.224], [8.041, 5.889, 3.239], [8.644, 5.537, 6.061], [0.21, 10.142, 1.278], [9.193, 10.281, 2.914], [6.619, 3.812, 7.514], [4.709, 1.997, 8.256], [4.783, 7.176, 1.625], [8.352, 2.799, 1.802], [10.925, 5.984, 4.279], [11.193, 3.175, 6.199], [11.049, 5.297, 10.336], [1.476, 9.744, 9.054], [10.459, 1.229, 1.656], [9.26, 10.834, 6.488], [4.603, 3.154, 5.919], [3.59, 8.709, 3.403], [4.462, 1.4, 2.232], [7.973, 11.125, 8.901], [1.66, 4.746, 7.174], [8.564, 1.794, 7.326], [8.618, 7.984, 1.885], [3.298, 3.584, 2.831], [6.453, 8.808, 11.21], [8.116, 1.217, 3.894], [3.782, 2.875, 0.077], [9.718, 5.576, 1.254], [4.166, 0.495, 4.898], [1.952, 1.942, 6.951], [1.9, 1.734, 1.582], [0.949, 5.193, 1.25], [6.466, 3.225, 3.687], [4.297, 9.819, 1.106], [2.366, 8.028, 1.174], [5.063, 6.603, 10.263], [7.09, 9.08, 3.954], [0.501, 3.11, 8.859], [4.184, 9.228, 9.541], [9.996, 2.711, 11.016], [11.283, 0.159, 4.035], [10.506, 0.327, 8.628], [9.143, 3.619, 4.236], [3.205, 0.134, 10.001], [7.02, 2.318, 9.89], [5.862, 7.663, 7.661], [3.715, 6.295, 5.597], [7.275, 6.185, 0.575], [5.803, 0.096, 10.836], [3.338, 10.661, 7.424]], "Si": [[11.13, 5.857, 0.471], [11.086, 7.619, 4.488], [8.377, 6.34, 1.732], [3.791, 8.449, 1.833], [8.515, 8.836, 3.292], [2.982, 10.308, 8.975], [7.968, 2.744, 3.43], [1.014, 3.222, 7.263], [9.258, 1.899, 0.79], [3.372, 2.455, 1.617], [5.021, 3.366, 7.465], [9.108, 0.322, 7.852]]}}, "structure_relaxed_by_dft": {"cubic_cell_side_angstrom": 11.347, "positions_angstrom": {"Al": [[7.265, 0.675, 10.201], [5.068, 9.884, 10.878], [10.661, 11.033, 2.426], [9.22, 5.397, 4.427], [10.46, 3.713, 9.628], [0.711, 8.429, 1.436], [7.717, 2.84, 8.401], [3.144, 5.638, 7.082], [5.874, 7.186, 0.285], [4.569, 7.529, 8.806]], "Ba": [[7.485, 5.933, 9.107], [2.473, 6.007, 3.392], [8.187, 8.357, 6.732], [9.16, 9.262, 10.765], [0.349, 3.008, 3.33], [6.036, 5.357, 5.098], [2.858, 5.079, 10.519], [2.552, 11.095, 3.153], [0.794, 0.788, 10.621], [6.391, 11.214, 2.301], [0.661, 10.873, 6.665], [4.588, 9.039, 5.653], [0.347, 7.287, 8.37]], "Mg": [[4.681, 2.319, 4.065], [9.327, 3.654, 6.476], [4.525, 1.584, 10.124], [9.31, 0.102, 4.675], [3.722, 1.115, 6.648]], "O": [[9.459, 8.089, 4.375], [0.491, 8.113, 3.152], [4.261, 4.64, 8.05], [2.997, 6.943, 8.284], [11.158, 7.452, 0.292], [9.209, 7.765, 8.868], [9.103, 3.949, 8.543], [0.264, 8.115, 5.859], [8.364, 0.595, 0.233], [7.999, 5.861, 3.229], [8.617, 5.547, 6.044], [0.213, 10.101, 1.255], [9.129, 10.237, 2.896], [6.607, 3.778, 7.436], [4.703, 1.976, 8.204], [4.784, 7.152, 1.642], [8.288, 2.811, 1.789], [10.893, 5.953, 4.257], [11.129, 3.143, 6.151], [11.014, 5.258, 10.273], [1.457, 9.677, 9.016], [10.395, 1.24, 1.666], [9.204, 10.744, 6.454], [4.555, 3.142, 5.873], [3.533, 8.669, 3.388], [4.438, 1.402, 2.214], [7.873, 11.055, 8.851], [1.66, 4.702, 7.134], [8.535, 1.758, 7.287], [8.588, 7.94, 1.862], [3.266, 3.576, 2.828], [6.431, 8.794, 11.173], [8.04, 1.22, 3.882], [3.737, 2.885, 0.072], [9.684, 5.52, 1.259], [4.206, 0.466, 4.857], [1.947, 1.903, 6.884], [1.876, 1.718, 1.58], [0.968, 5.157, 1.251], [6.416, 3.259, 3.672], [4.242, 9.784, 1.095], [2.358, 7.953, 1.133], [5.048, 6.585, 10.217], [7.038, 9.004, 3.946], [0.507, 3.052, 8.807], [4.174, 9.181, 9.483], [9.938, 2.703, 10.953], [11.222, 0.161, 4.023], [10.425, 0.233, 8.633], [9.092, 3.607, 4.228], [3.183, 0.136, 9.944], [6.999, 2.331, 9.851], [5.835, 7.601, 7.606], [3.7, 6.288, 5.576], [7.244, 6.133, 0.56], [5.745, 0.126, 10.8], [3.315, 10.591, 7.372]], "Si": [[11.086, 5.816, 0.466], [11.046, 7.591, 4.464], [8.344, 6.296, 1.718], [3.762, 8.406, 1.822], [8.468, 8.785, 3.273], [2.963, 10.243, 8.925], [7.908, 2.752, 3.416], [1.011, 3.181, 7.214], [9.198, 1.9, 0.79], [3.342, 2.454, 1.609], [5.005, 3.348, 7.411], [9.04, 0.28, 7.826]]}}, "run_times": ["melt and quench on the learned potential PET-MAD-S 1.6 (with VASP's single points, to correct its pressure), 6 runs (95 to 104 atoms): 3,481 to 4,242 s each on 4 vCPUs (Intel Xeon).", "r²SCAN+rVV10 relaxation in VASP, 6 runs (95 to 104 atoms): 239 to 1,730 s each on 16 vCPUs (AMD EPYC, Intel Xeon).", "r²SCAN response to a field in VASP, 4 runs (95 to 104 atoms): 1,079 to 1,540 s each on 16 vCPUs (AMD EPYC, Intel Xeon).", "r²SCAN+rVV10 force constants in VASP, 4 runs (95 to 104 atoms): 404 to 666 s each on 16 vCPUs (AMD EPYC, Intel Xeon).", "r²SCAN+rVV10 elastic constants in VASP, 6 runs (95 to 104 atoms): 720 to 1,148 s each on 16 vCPUs (AMD EPYC, Intel Xeon).", "HSE06 levels in VASP, 4 runs (95 to 104 atoms): 168 to 342 s each on 16 vCPUs (AMD EPYC, Intel Xeon).", "r²SCAN optical spectrum in VASP, 4 runs (95 to 104 atoms): 546 to 801 s each on 16 vCPUs (AMD EPYC, Intel Xeon)."]}